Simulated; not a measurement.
{"formula": "MgZr2Pd3", "space_group": "P4/mmm", "property": "electric field gradients and quadrupole couplings", "method": {"name": "r²SCAN", "program": "our DFT code", "known_error": "In our tests on 74 crystals, 83 quadrupole couplings of various elements lay typically 10% from the measured ones, and within 25% four times in five, though small ones can be far off."}, "notes": ["The gradients are for atoms at rest. Vzz is the tensor's principal value of largest size. A coupling is the size of eQVzz/h, for the isotope's tabulated quadrupole moment Q (Stone, IAEA, INDC(NDS)-0833, 2021). A site's number counts its element's sites in the structure's order."], "caution": "Some of these results are doubtful; see the notes after them.", "values": {"sites": {"Mg": {"Vzz_1e21_V_per_m2": -0.06, "asymmetry": 0.0, "Vzz_axis": "along c", "isotope": "25Mg", "quadrupole_coupling_size_MHz": 0.291, "highest_NQR_line_MHz": 0.087}, "Zr": {"Vzz_1e21_V_per_m2": -1.0, "asymmetry": 0.0, "isotope": "91Zr", "quadrupole_coupling_size_MHz": 4.26, "highest_NQR_line_MHz": 1.28}, "Pd1": {"Vzz_1e21_V_per_m2": 0.96, "asymmetry": 0.0, "isotope": "105Pd", "quadrupole_coupling_size_MHz": 15.3, "highest_NQR_line_MHz": 4.59}, "Pd2": {"Vzz_1e21_V_per_m2": -1.5, "asymmetry": 0.0, "isotope": "105Pd", "quadrupole_coupling_size_MHz": 23.9, "highest_NQR_line_MHz": 7.18}}}, "structure": {"cell": {"a": 3.261, "c": 10.029}, "sites": [["Mg", "1a", 0, 0, 0], ["Zr", "2g", 0, 0, 0.3252], ["Pd", "1d", 0.5, 0.5, 0.5], ["Pd", "2h", 0.5, 0.5, 0.1591]], "relaxed_in": "r²SCAN", "starting_structure": "a calculated one from the Alexandria database"}, "ground_state": {"method": "r²SCAN", "program": "our DFT code", "energy_above_hull_meV_per_atom": 54, "magnetic_order": "none"}, "notes_on_the_results": {"notes": ["At Mg, a coarser mesh of k-points changes the gradient by 8%.", "The gradient at Pd1 and Pd2 is what is left of large parts that cancel. In our repeats of gradients over 0.3 × 10²¹ V/m² that passed our other checks, our DFT code's and VASP's sizes differed by over a quarter at 3 of 36 sites of Pd and 12 of 55 of Pt.", "At Zr, Pd1 and Pd2, a coarser mesh of k-points may change the gradient by up to a quarter, or by 0.04 × 10²¹ V/m² where it is small."]}, "run_times": {"this_property": ["Our DFT code, r²SCAN single point with electric field gradients (6 atoms, 3,888 k-points): 14 s on 16 vCPUs (Intel Xeon).", "Our DFT code, r²SCAN single point with electric field gradients (6 atoms, 1,800 k-points): 46 s on 4 vCPUs (Intel Xeon).", "Together these used 6.8 vCPU-minutes."]}}